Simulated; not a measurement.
{"formula": "Cu2MgMn3O8", "space_group": "P4_332", "property": "magnetic ground state among collinear orders", "method": {"name": "r²SCAN+U (U = 3 eV on Cu and 1.7 eV on Mn)", "program": "dft", "known_error": "On oxides and halides with a U in our tests, it told rightly whether a magnet has a net moment or is an antiferromagnet in 158 of 184, missed measured ordered moments by 0.3 μB on average, and gave an order to 10 of 11 that really have none. Its competing phases and elements may have used any of our builds. Put on one zero, their energies agreed within 0.13 meV per atom in nine of ten, but about one magnetic run in fifty ended in another state."}, "notes": ["The moments are spins alone, and a site's is that within a sphere whose radius is about 0.4 of its atom's shortest bond.", "A label such as O1 counts that element's sites, in the structure's order.", "In our tests on oxides, the gap in r²SCAN with a U missed measured ones by 0.5 eV on average, and was about as often too wide as too narrow."], "caution": "Some of these results are doubtful; see the notes after them.", "values": {"magnetic_order": "ferromagnetic", "kind_of_order_is_decided_in_this_method": true, "net_moment_μB_per_formula_unit": 9.0, "magnetisation_T": 0.73, "site_moments_μB": {"Cu": -0.15, "Mn": 2.79, "O1": -0.06, "O2": -0.04}, "list_of_orders": [{"order": "parallel spins", "energy_meV_per_magnetic_atom": 0}, {"order": "spins opposed in 1/6 of the Mn–Mn pairs at 2.90 Å, 1/3 at 5.04 Å and 2/3 at 5.16 Å", "energy_meV_per_magnetic_atom": 12.4}, {"order": "spins opposed in 1/4 of the Mn–Mn pairs at 2.90 Å, half at 5.04 Å and half at 5.16 Å", "energy_meV_per_magnetic_atom": 17.8}, {"order": "spins opposed in 1/3 of the Mn–Mn pairs at 2.90 Å, 2/3 at 5.04 Å and 1/3 at 5.16 Å", "energy_meV_per_magnetic_atom": 20}]}, "measured": ["Measured on CuMg0.5Mn1.5O4 (alloy, spinel, Fd-3m): saturation moment per atom 0.489 μB (4.2 K, treated at 900 C in O2, cooled very slowly).", "Measured on CuMg0.5Mn1.5O4 (alloy, spinel, Fd-3m): saturation moment per atom 0.399 μB (4.2 K, treated at 900 C in O2, furnace cooled)."], "structure": {"cell": {"a": 8.298}, "sites": [["Cu", "8c", 0.5068, 0.5068, 0.5068], ["Mg", "4a", 0.125, 0.125, 0.125], ["Mn", "12d", 0.125, 0.6195, 0.6305], ["O", "8c", 0.3652, 0.3652, 0.3652], ["O", "24e", 0.0981, 0.8768, 0.1059]], "relaxed_in": "r²SCAN+U (U = 3 eV on Cu and 1.7 eV on Mn)", "starting_structure": "a calculated one from the Materials Project"}, "ground_state": {"method": "r²SCAN+U", "program": "dft", "energy_above_hull_meV_per_atom": 1}, "notes_on_the_results": {"notes": ["By their coarse meshes of k-points, the list's energies can be several meV off.", "This is the lowest state found from 12 collinear starts. The list's distances and energies, per Mn, are from rougher runs with fewer k-points, on the structure relaxed from parallel spins. With the full k-points, and relaxed only where that promised a gain, the best other state lies 12.4 meV per Mn higher. The list leaves out further states, from +21 up."]}}